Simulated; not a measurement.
{"step": "Hf(N(CH3)2)2(Cp)* → Hf(N(CH3)2)2* + (Cp)*", "abbreviations": {"Cp": "cyclopentadienyl, C5H5"}, "face": "HfSi(210)", "about": "Part of a network of reactions for the thermal atomic layer deposition of HfSi on itself. The slab was cut from the crystal at rev-vdW-DF2's lattice (a = 6.878, b = 3.778, c = 5.234 Å), and is 6.0 Å thick, with its lowest 42% of atoms held and Si outermost. In rev-vdW-DF2 it had the lowest surface energy of 39 endings of 9 low-index faces that aren't polar, each in its smallest cell, at chemical potentials midway between those of the film's equilibria with its two neighbouring solids. In rev-vdW-DF2's tests of this slab with Cl, CO and an adatom, a finer k-mesh than the energies' moved an energy of adsorption by up to 0.004 eV (0.2%), a wider cell (where the site was the same) by 0.009 eV (0.5%), and more held layers by 0.07 eV (4.1%), where the percentages are of those energies' mean size.", "method": "Plane-wave PAW DFT in our DFT code. rev-vdW-DF2 made the structures and vibrations, from starts that learned potentials proposed, and r²SCAN+rVV10, optB88-vdW and RPBE are single points on those structures. optB88-vdW is close kin to rev-vdW-DF2, so their agreement shows little, and RPBE has no dispersion, so it binds large fragments too weakly. A star marks what is adsorbed. Each fragment is alone in its cell on a clean face, where a film that grows is crowded and rough. Energies are electronic, with no zero-point energy unless they say so. The slab is Hf48Si48, with its lowest 40 atoms held, in a cell of 2.14 nm² by 25 Å, with a dipole correction. Its k-mesh is 2×2 shifted for structures and 2×2 shifted for energies, which are extrapolated from a Gaussian smearing of 0.2 eV. Each energy had a search for lower electronic states. rev-vdW-DF2's also tested for a magnet, and the other methods have spin only where it found one. Wavenumbers are with the slab held still, so by the reduced mass the stretch of a bond to one of its atoms is too low, by up to about half where that atom is much the lighter. Reactants and products are each at their lowest found, and apart, from runs that aren't among those timed here. Atoms count as bonded within 1.22 times the sum of their covalent radii plus 0.1 Å, and hollows of different stacking aren't told apart.", "search": "The learned potential PET-MAD began 32 scans, and refined the lowest, which it also tried at 24 other places. Another learned potential climbed from 32 copies of the lowest tops. DFT tried 1 of the lowest paths, and a lower one may exist. Moves between sites and conformers are taken to be faster than the step. One calculator jumped between all these structures, which is the likely cause of any warning on its trajectory's energy.", "known_errors": ["Against 15 barriers of small molecules on Ru, Rh, Ir and NiAl, derived from measurements (three are those of functionals that match molecular beams, one of them RPBE), the mean absolute error was 0.41 eV (46% of the mean size) in rev-vdW-DF2, 0.50 (55%) in r²SCAN+rVV10, 0.35 (39%) in optB88-vdW and 0.16 (18%) in RPBE. On average rev-vdW-DF2 put the 7 from the gas 0.56 eV (77%) too low, the 5 splittings on the surface 0.29 eV (31%) too low and the 3 recombinations 0.28 eV (22%) too high. In rev-vdW-DF2, 29 differences between them of over 0.2 eV (0.87 on average) were 58% off, and 86% had the right sign. So rev-vdW-DF2 missed our pass mark (0.2 eV and 25%, with differences under 50% off and 85% right in sign). RPBE met it. Trends between faces are barely tested. No measured case had a halogen, a precursor or a large ligand, or was on Mo or a silicide.", "In all 26 whole reactions that were checked against tabulated enthalpies (of metal halides, carbonyls and RuO₄), all four methods put the way from the gaseous precursor to the film too far uphill, by a mean 1.6 to 1.9 eV a molecule (47% to 57% of the mean size). Their spread doesn't show this error, and how it's shared among the steps is unknown.", "A random 162 steps were searched again on PET-MAD alone, about three times as hard and from another seed. In rev-vdW-DF2 its top was over 0.1 eV lower (about 14% of a typical barrier) in 24, and that much higher in 11. Only 10 of the lower ones were converged saddles that lead to the products, and those were at most 0.5 eV lower.", "As a test of the program alone, VASP made r²SCAN+rVV10 single points on the same structures for 1099 steps of smaller fragments without spin. Its barriers differed from our DFT code's by a mean 0.004 eV (0.6% of their mean size), and by at most 0.03."], "outcome": "The top is a saddle that was converged on DFT's forces, with a negative curvature along its mode. DFT relaxations from its two sides gave the structures before and after it. Those could stop at 0.05 eV/Å, so either may be a shelf and no true minimum. It's the highest point of a path of several stages, not all of which DFT followed.", "top_above_the_reactants_eV": {"rev-vdW-DF2": 1.43, "r²SCAN+rVV10": 1.6, "optB88-vdW": 1.4, "RPBE": 1.26, "range": "0.34 eV, 24% of their mean size (0.20 eV without RPBE)"}, "reaction_energy_eV": {"rev-vdW-DF2": 0.79, "r²SCAN+rVV10": 0.99, "optB88-vdW": 0.84, "RPBE": 0.62, "range": "0.37 eV, 46% of their mean size (0.20 eV without RPBE)", "signs": "agree"}, "rates": {"about": "By transition-state theory, at kT/h over the highest in free energy of the top and the two sides, with no tunnelling, diffusion or count of equivalent paths. Where two fragments meet, a constant is per site, and is to be multiplied by both coverages. The adsorbate's atoms vibrate harmonically on a rigid slab, with imaginary modes and those under 50 cm⁻¹ raised to that, which understates the entropy of what is loosely bound.", "°C": [200, 300, 400], "forward": {"rev-vdW-DF2_zero_point_change_to_the_top_eV": -0.11, "rev-vdW-DF2_prefactor_over_the_top_at_300_°C_per_s": "1.0e+14", "log10_rate_constant_per_s": {"rev-vdW-DF2": [-0.1, 2.4, 4.3], "r²SCAN+rVV10": [-1.9, 0.9, 3.0], "optB88-vdW": [0.2, 2.7, 4.5], "RPBE": [1.7, 4.0, 5.5], "range": [3.6, 3.1, 2.5], "range_without_RPBE": [2.1, 1.8, 1.5]}}, "backward": {"rev-vdW-DF2_zero_point_change_to_the_top_eV": -0.03, "rev-vdW-DF2_prefactor_over_the_top_at_300_°C_per_s": "5.2e+12", "log10_rate_constant_per_s": {"rev-vdW-DF2": [6.2, 7.4, 8.2], "r²SCAN+rVV10": [6.5, 7.6, 8.4], "optB88-vdW": [7.1, 8.1, 8.8], "RPBE": [6.1, 7.3, 8.2], "range": [1.0, 0.8, 0.6], "range_without_RPBE": [0.9, 0.7, 0.6]}}}, "in_rev-vdW-DF2": {"apart": {"Hf(N(CH3)2)2(Cp)*": "Hf to 3 Hf and 2 Si; N to 1 Hf (×2)", "Hf(N(CH3)2)2*": "Hf to 4 Hf and 2 Si; N to 1 Hf (×2)", "(Cp)*": "C to 1 Hf (×5)"}, "along_the_path": {"before": {"eV_against_the_top_on_the_structures_mesh": -0.69, "parting_Hf1–C20_Å": 2.38, "bonded": "Hf to 3 Hf and 2 Si; N to 1 Hf (×2); C to 1 Hf"}, "top": {"eV_against_the_top_on_the_structures_mesh": 0.0, "parting_Hf1–C20_Å": 3.34, "bonded": "Hf to 4 Hf and 2 Si; N to 1 Hf (×2); C to 1 Hf (×2)"}, "after": {"eV_against_the_top_on_the_structures_mesh": -0.64, "parting_Hf1–C20_Å": 4.05, "bonded": "Hf to 3 Hf and 2 Si; N to 1 Hf (×2); C to 1 Hf (×5)"}}, "at_the_top": {"bonds_to_the_slab_Å": {"Hf1–Si(s)": [2.53, 2.71], "Hf1–Hf(s)": [3.07, 3.19, 3.49, 3.65], "N6–Hf(s)": [2.4], "N15–Hf(s)": [2.39], "C24–Hf(s)": [2.54], "C26–Hf(s)": [2.53]}, "own_bonds_Å": {"Hf1–C2": 2.74, "Hf1–N6": 2.14, "C2–N6": 1.47, "N6–C7": 1.47, "Hf1–N15": 2.21, "C11–N15": 1.48, "N15–C16": 1.48, "C20–C22": 1.41, "C22–C24": 1.42, "C24–C26": 1.43, "C20–C28": 1.41, "C26–C28": 1.42}, "bader_charge_e": -0.33, "bader_charges_e": {"Hf1": 1.55, "C2": 0.26, "N6": -1.21, "C7": 0.31, "C11": 0.28, "N15": -1.22, "C16": 0.29, "C20": -0.09, "C22": -0.07, "C24": -0.21, "C26": -0.21, "C28": -0.08}, "work_function_eV": {"clean": 4.4, "with_it": 3.81}, "d_band_centre_of_the_bonded_atoms_when_clean_eV": 1.41, "largest_move_of_a_slab_atom_Å": 0.38, "wavenumbers_cm-1": "67i 48 54 71 83 92 103 108 120 135 138 141 148 155 172 203 228 234 255 261 264 268 281 343 382 474 482 576 590 692 715 739 805 812 822 846 870 876 988 993 1006 1027 1030 1045 1054 1062 1085 1099 1109 1114 1120 1190 1198 1230 1330 1339 1370 1381 1386 1401 1406 1407 1412 1417 1424 1430 1439 1440 1457 1458 2789 2863 2866 2870 2887 2916 2926 2928 2934 2995 2999 3003 3005 3109 3120 3127 3147", "structure_Å": "Hf1 0.00 0.00 1.45; C2 2.33 0.20 2.87; H3 2.09 0.06 3.94; H4 3.42 0.35 2.76; H5 1.89 1.16 2.53; N6 1.83 -0.93 2.06; C7 2.20 -2.20 2.71; H8 1.83 -3.04 2.10; H9 1.76 -2.27 3.72; H10 3.29 -2.29 2.80; C11 -2.45 1.23 2.85; H12 -2.91 0.37 2.35; H13 -3.22 2.02 2.91; H14 -2.18 0.94 3.89; N15 -1.25 1.69 2.11; C16 -0.60 2.72 2.95; H17 -1.25 3.60 3.09; H18 0.33 3.07 2.49; H19 -0.37 2.31 3.96; C20 -1.72 -2.39 3.02; H21 -1.24 -1.50 3.43; C22 -1.13 -3.66 2.86; H23 -0.09 -3.92 3.07; C24 -2.12 -4.57 2.42; H25 -2.02 -5.66 2.41; C26 -3.34 -3.84 2.27; H27 -4.34 -4.27 2.13; C28 -3.07 -2.49 2.61; H29 -3.81 -1.69 2.60; Si(s) -0.19 0.10 -1.07; Hf(s) -2.73 -0.75 -0.86; Hf(s) 1.71 2.00 -0.84; Hf(s) 2.20 -1.23 -0.29; Hf(s) -1.50 2.29 -0.19; Si(s) -0.39 -2.20 -0.08; Hf(s) -2.36 -4.03 -0.06"}}, "notes": ["Whatever has over nine atoms other than H is in a wider cell than the rest. Each energy is taken against its own cell's clean slab."], "run_times": ["a search for a fragment's poses with the learned potential PET-MAD (125 atoms): 2,122 s on 16 vCPUs (Intel Xeon).", "a search for a step's saddles with the learned potential PET-MAD (125 atoms): 2,173 s on 16 vCPUs (Intel Xeon).", "rev-vdW-DF2 search for a saddle and its ends in our DFT code, with the learned potential PET-MAD choosing the steps, 2 runs (125 atoms): 1,687 to 1,729 s each on 16 vCPUs (AMD EPYC, Intel Xeon).", "rev-vdW-DF2 relaxation of a slab in our DFT code (96 atoms): 89 s on 16 vCPUs (AMD EPYC).", "rev-vdW-DF2 single point on a slab in our DFT code, with a search for lower electronic states, 3 runs (96 to 125 atoms): 130 to 528 s each on 16 vCPUs (AMD EPYC, Intel Xeon).", "r²SCAN+rVV10 single point on a slab in our DFT code, with a search for lower electronic states, 2 runs (96 to 125 atoms): 327 to 360 s each on 16 vCPUs (Intel Xeon).", "optB88-vdW single point on a slab in our DFT code, with a search for lower electronic states, 2 runs (96 to 125 atoms): 138 to 184 s each on 16 vCPUs (Intel Xeon).", "RPBE single point on a slab in our DFT code, with a search for lower electronic states, 2 runs (96 to 125 atoms): 66 to 90 s each on 16 vCPUs (AMD EPYC, Intel Xeon).", "searches for saddles and their ends with a learned potential, and not DFT (125 atoms): 44 s on one shared H100.", "rev-vdW-DF2 force constants of an adsorbate by finite differences in our DFT code, 5 runs (125 atoms): 1,487 to 4,156 s each on 16 vCPUs (AMD EPYC, Intel Xeon)."]}